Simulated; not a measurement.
{"formula": "Li2TaO3", "space_group": "Immm", "property": "relaxed structure and formation energy", "method": {"name": "r²SCAN", "program": "dft", "known_error": "On oxides and halides in our tests, it missed measured formation enthalpies by 0.07 eV per atom and volumes by 1% on average. Its competing phases and elements may have used one too. Put on one zero, their energies agreed within 0.13 meV per atom in nine of ten, but about one magnetic run in fifty ended in another state."}, "notes": ["A learned potential took the relaxation's first steps, and DFT finished it. No distortion of lower symmetry was looked for, except any that an order of spins or orbitals brings, so the crystal may be unstable against one.", "The values with spin–orbit coupling rest on a further run, with no atom moved. All the others leave it out.", "The hull is built from a list of measured and predicted phases of these elements, in the same method. Most of those were relaxed by a learned potential and then loosely by DFT, which in a few left the potential's cell as it was.", "In our tests the cohesive energies of 22 transition metals missed by 0.4 eV per atom on average, and a compound carries its elements' errors in proportion.", "The states at the Fermi level are averaged over about 0.1 eV.", "A label such as O1 counts that element's sites, in the structure's order.", "The formation energy is relative to bcc Li, bcc Ta and O₂ molecules.", "Our list of phases has no other structure of this formula, so none was compared."], "values": {"formation_energy_eV_per_atom": -2.569, "energy_above_hull_meV_per_atom": 100, "cohesive_energy_eV_per_atom": 5.84, "band_gap_eV": 0.0, "states_at_fermi_level_per_eV_per_atom": 0.18, "unenhanced_sommerfeld_coefficient_mJ_per_K2_per_mol_of_atoms": 0.43, "density_g_per_cm3": 7.38, "volume_Å3_per_atom": 9.1, "magnetic_order": "none", "formation_energy_with_spin_orbit_eV_per_atom": -2.567, "band_gap_with_spin_orbit_eV": 0.0, "states_at_fermi_level_with_spin_orbit_per_eV_per_atom": 0.19, "dimensions_of_bonding": 3, "is_polar": false, "nearest_neighbours_Å": {"Ta–O": 2.0, "Li–O": 2.02}, "neighbours": {"Li": "6 O (4 at 2.02 and 2 at 2.31 Å) [LiO₆ octahedron, uneven bonds, angles 77 to 97°]", "Ta": "6 O (2 at 2.00 and 4 at 2.10 Å) [TaO₆ octahedron, angles 86 to 94°]", "O1": "2 Ta at 2.00 Å (180° apart) and 4 Li at 2.31 Å", "O2": "4 Li at 2.02 Å and 2 Ta at 2.10 Å"}, "shortest_distances_of_other_pairs_Å": {"Li–Li": 2.71, "Ta–Ta": 2.86, "Li–Ta": 2.96}, "lowest_mixture_of_other_formulas": [{"formula": "Li3TaO4", "space_group": "C2/c", "share_of_atoms": 0.667, "formation_energy_eV_per_atom": -2.71, "structure_is_from": "the Materials Project"}, {"formula": "LiTaO2", "space_group": "P6_3/mmc", "share_of_atoms": 0.333, "formation_energy_eV_per_atom": -2.586, "structure_is_by_analogy": true}], "energy_above_that_mixture_meV_per_atom": 100}, "structure": {"cell": {"a": 2.863, "b": 3.998, "c": 9.543}, "sites": [["Li", "4i", 0, 0, 0.3101], ["Ta", "2a", 0, 0, 0], ["O", "2d", 0.5, 0, 0.5], ["O", "4j", 0.5, 0, 0.1607]], "relaxed_in": "r²SCAN", "before_relaxation": {"source": "a calculated one from the Alexandria database", "space_group": "Immm", "cell": {"a": 2.891, "b": 4.031, "c": 9.719}, "sites": [["Li", "4i", 0, 0, 0.3098], ["Ta", "2a", 0, 0, 0], ["O", "2d", 0.5, 0, 0.5], ["O", "4j", 0.5, 0, 0.1595]]}}, "notes_on_the_results": {"notes": ["Through its 6 O, Li shares edges with 7 Li and 5 Ta, and corners with 4 Li (Li–O–Li 164 to 180°) and 2 Ta. Through its 6 O, Ta shares edges with 10 Li and 2 Ta, and corners with 4 Li and 2 Ta (Ta–O–Ta 180°).", "No lower state came from starting with parallel or opposed spins. The first, coarse run had moments, which died in the relaxation."]}, "run_times": {"relaxation_and_ground_state": ["The learned potential PET-MAD, first guess at the structure, which DFT may not use (6 atoms): 13 s on 4 vCPUs (Intel Xeon).", "r²SCAN single point, 11 runs: from 3 s (6 atoms, 432 k-points, light settings) to 10 s (12 atoms, 216 k-points, spin-polarised, light settings) on 4 vCPUs (AMD EPYC), summing to 61 s.", "r²SCAN single point, 2 runs (12 atoms, 240 k-points, spin-polarised, light settings): 5 to 6 s each on 16 vCPUs (AMD EPYC).", "r²SCAN relaxation, 2 runs (6 atoms, 800 k-points, spin-polarised, 5 steps): 6 to 7 s each on 16 vCPUs (AMD EPYC).", "r²SCAN single point with band energies (6 atoms, 800 k-points, bands at 598 k-points): 8 s on 16 vCPUs (AMD EPYC).", "r²SCAN single point with density of states (6 atoms, 384 k-points, 3,072-point k-mesh for the density of states): 6 s on 4 vCPUs (AMD EPYC).", "r²SCAN+SOC single point with density of states (6 atoms, 384 k-points, 3,072-point k-mesh for the density of states): 7 s on 16 vCPUs (AMD EPYC).", "Together these used 16 vCPU-minutes."]}}